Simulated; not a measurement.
{"formula": "Pu3Au4Al2", "space_group": "C2/m", "property": "Mössbauer parameters", "of": {"nucleus": "197Au"}, "method": {"name": "r²SCAN", "program": "dft", "known_error": "Those of linear gold(I) were 11 to 38% too small, and those of square-planar gold(III) up to 1.9 mm/s off, most of all where the measured one is near zero. These runs use the DFT code's usual PAW data, as the ground state did."}, "notes": ["The hyperfine field rests on the calculated magnetic order, leaves out its orbital and dipolar parts, which can be as large, and isn't given as a value. It has hardly been tested at this nucleus, and may be several times off.", "Spin–orbit coupling is left out, which can move the gradients at and beside Pu and Au. In our tests it moved some heavy elements' by next to nothing, and Bi's in Bi₂Se₃ by over half.", "The gradients are those of the magnetic state, whose order, uneven filling of the orbitals or slight distortion can give a site a gradient or an asymmetry that the structure's symmetry forbids.", "The line was fitted to shifts from −1.47 to +2.45 mm/s, so one outside that range may be further off.", "The remaining notes are on the crystal's structure and ground state.", "A partly filled 5f shell has several states in r²SCAN, and a calculation can end in one that is up to 0.1 eV per atom above the lowest, with another gap and another ranking of the magnetic orders. In our tests, r²SCAN's volumes for metals with moments on plutonium ran from 6% too small to 10% too large.", "The ground state's moments on plutonium are the spins alone, without the orbital moments that spin–orbit coupling brings. The real moments on plutonium, and their order, may be quite different, and in many such metals they vanish.", "DFT can miss strong correlation in the 5f bands of plutonium, so the real states at the Fermi level may be quite different.", "r²SCAN can give a metal moments that are too large, or that the real one lacks, and can choose the wrong order."], "caution": "The crystal's structure or ground state is in some doubt; see the notes after the results.", "structure": {"cell": {"a": 10.973, "b": 4.556, "c": 10.74, "beta": 132.35}, "sites": [["Pu", "2a", 0, 0, 0], ["Pu", "4i", 0.0467, 0, 0.6841], ["Au", "4i", 0.3187, 0, 0.4055], ["Au", "4i", 0.3564, 0, 0.0732], ["Al", "4i", 0.3295, 0, 0.6684]], "relaxed_in": "r²SCAN", "starting_structure": "a calculated one from the Open Quantum Materials Database"}, "values": {"sites": {"Au1": {"isomer_shift_mm_per_s": null, "quadrupole_splitting_mm_per_s": 2.28, "Vzz_1e21_V_per_m2": 19.7, "asymmetry": 0.76, "Vzz_axis": "towards a neighbouring Al", "contact_hyperfine_field_T": null}, "Au2": {"isomer_shift_mm_per_s": null, "quadrupole_splitting_mm_per_s": 4.27, "Vzz_1e21_V_per_m2": 38.8, "asymmetry": 0.49, "Vzz_axis": "at 85° to its shortest bond (to Al)", "contact_hyperfine_field_T": null}}}, "ground_state": {"method": "r²SCAN", "program": "dft", "energy_above_hull_meV_per_atom": 0, "magnetic_order": "antiferromagnetic", "kind_of_order_is_decided_in_this_method": false}, "notes_on_the_results": {"notes": ["The parameters are for atoms at rest. Velocities are for the γ ray of 77.3 keV. The splitting has the sign of eQVzz, for the ground level's tabulated quadrupole moment Q of +547 mb (Stone, IAEA, INDC(NDS)-0833, 2021). A site's number counts its element's sites in the structure's order.", "At Au1 the isomer shift comes out as +5.27 mm/s.", "At Au1 the calculation gives a contact hyperfine field of size 3.9 T.", "At Au2 the isomer shift comes out as +6.05 mm/s.", "At Au2 the calculation gives a contact hyperfine field of size 11.1 T.", "By Löwdin's projections in the DFT code, Au1's d orbitals hold 9.52 electrons, and dxy + dx²−y² − (dxz + dyz)/2 − dz² is −0.02, with z along the axis of Vzz; Au2's d orbitals hold 9.54 electrons, and dxy + dx²−y² − (dxz + dyz)/2 − dz² is −0.04, with z along the axis of Vzz. These counts move charge from anions to cations, so they compare only between sites with like neighbours, and to about 0.03 electron. A positive imbalance makes Vzz more positive, but uneven p orbitals, which aren't counted, often outweigh it.", "The isomer shift is against a source in Pt, from the density at the nucleus by a straight line that is fitted to the measured shifts of 12 sites. It misses those by nearly a fifth of their range, so the shift isn't given as a value.", "The remaining notes are on the crystal's structure and ground state.", "The crystal's relaxation moved far from the starting structure.", "The magnetic order is undecided, since the lowest states are too close to rank with confidence."]}, "run_times": {"this_property": ["r²SCAN single point with electric field gradients (18 atoms, 480 k-points, spin-polarised): 4.6 min on 16 vCPUs (Intel Xeon).", "r²SCAN single point with electric field gradients on a coarser k-mesh as a check (18 atoms, 225 k-points, spin-polarised): 3.4 min on 16 vCPUs (Intel Xeon).", "r²SCAN single point, with its SCF unconverged (18 atoms, 225 k-points, spin-polarised): 9.5 min on 16 vCPUs (Intel Xeon).", "r²SCAN single point (18 atoms, 225 k-points, spin-polarised): 7.1 min on 32 vCPUs (AMD EPYC).", "Together these used 8.4 vCPU-hours."]}}